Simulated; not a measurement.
{"formula": "AgHgSI", "space_group": "Pmma", "property": "phonon spectrum", "method": {"name": "harmonic phonons by finite displacements in r²SCAN+rVV10", "program": "The DFT code for the forces and phonopy 4.13 for the interpolation, with our own scripts for the force constants and sums", "known_error": "In our tests of r²SCAN on insulators without moments, the highest optical frequency at Γ, without any longitudinal shift, was typically 1.3% from the measured one (91 crystals) and the entropy at 298 K 1.2% (62), with nine in ten within about 6 and 4%, but one soft polar mode was 30% too low."}, "notes": ["The force constants are from frozen waves at 8 distinct wavevectors, on a superlattice that is at least 9 Å across.", "The LO–TO splitting is from Born charges and ε∞ found by perturbation theory with r²SCAN.", "The optical frequencies at Γ are without the shift of the longitudinal modes.", "The sums over the modes are given whether or not the crystal survives to each temperature, and leave out anharmonicity and thermal expansion.", "An instability between the calculated wavevectors could be missed, as could a weak one to a uniform strain.", "The Debye temperature is that of a Debye spectrum with the same mean frequency, and can lie far from the usual one, which rests on the sound waves.", "The dispersion's lines are in the reciprocal axes of the conventional cell, and run from Γ up to the wave that doubles the primitive cell. A point with * is interpolated, which is least sure for the lowest branches, and can make a real mode imaginary. At ζ = 0 the longitudinal modes have their shift for that direction. On a superlattice under 10 Å across, a low mode with * can be off by half or more, as one was in our test of HfVGe.", "Wavevectors q are in the reciprocal axes of the conventional cell.", "The values leave out spin–orbit coupling.", "The remaining notes are on the crystal's structure and ground state.", "r²SCAN+rVV10 puts Cu's and Ag's filled d levels too high, so such a compound's gap is typically 0.6 to 1.1 eV too narrow, and can close."], "caution": "Some of these results are doubtful; see the notes after them.", "structure": {"cell": {"a": 9.77, "b": 4.659, "c": 10.083}, "sites": [["Ag", "4i", 0.0841, 0, 0.2859], ["Hg", "2b", 0, 0.5, 0], ["Hg", "2f", 0.25, 0.5, 0.7357], ["S", "4j", 0.006, 0.5, 0.7617], ["I", "2e", 0.25, 0, 0.0219], ["I", "2e", 0.25, 0, 0.5149]], "relaxed_in": "r²SCAN+rVV10", "starting_structure": "a measured one from the Crystallography Open Database"}, "values": {"has_imaginary_modes": null, "highest_frequency_cm-1": 344, "optical_frequencies_at_gamma_cm-1": [17, 18, 20, 24, 31, 31, 34, 37, 38, 45, 47, 48, 52, 53, 54, 55, 60, 61, 63, 66, 67, 68, 68, 69, 71, 75, 77, 85, 85, 100, 102, 122, 125, 234, 242, 243, 248, 278, 285, 297, 303, 318, 326, 329, 334], "highest_longitudinal_frequency_at_gamma_cm-1": 344, "frequencies_at_zone_boundary_cm-1": {"q = (0, 0, 1/2)": [6, 13, 17, 19, 23, 24, 28, 28, 30, 34, 35, 37, 39, 46, 46, 47, 54, 55, 58, 59, 62, 64, 66, 67, 67, 68, 71, 73, 75, 81, 82, 89, 99, 102, 122, 136, 234, 241, 242, 248, 278, 285, 299, 302, 317, 329, 334, 336], "q = (0, 1/2, 0)": [9, 16, 20, 21, 22, 26, 29, 33, 38, 40, 40, 40, 44, 44, 50, 55, 61, 61, 62, 65, 65, 70, 70, 72, 72, 73, 77, 77, 93, 97, 104, 110, 115, 121, 122, 122, 239, 246, 248, 260, 280, 286, 296, 301, 320, 326, 331, 336], "q = (1/2, 0, 1/2)": [11, 11, 18, 18, 23, 23, 26, 26, 30, 30, 36, 36, 43, 43, 53, 53, 57, 57, 58, 58, 60, 60, 62, 62, 66, 66, 71, 71, 80, 80, 89, 89, 100, 100, 126, 126, 237, 237, 246, 246, 282, 282, 296, 296, 326, 326, 335, 335], "q = (0, 1/2, 1/2)": [14, 18, 19, 20, 24, 27, 28, 33, 35, 35, 42, 44, 45, 45, 45, 58, 60, 62, 63, 64, 65, 68, 70, 70, 72, 73, 75, 80, 94, 97, 104, 111, 114, 121, 121, 122, 239, 247, 249, 259, 280, 287, 294, 302, 321, 325, 331, 335], "q = (1/2, 1/2, 0)": [15, 15, 22, 22, 27, 27, 31, 31, 33, 33, 37, 37, 48, 48, 54, 54, 59, 59, 65, 65, 66, 66, 72, 72, 74, 74, 75, 75, 95, 95, 107, 107, 118, 118, 122, 122, 241, 241, 256, 256, 283, 283, 299, 299, 323, 323, 333, 333], "q = (1/2, 1/2, 1/2)": [16, 16, 19, 19, 27, 27, 30, 30, 31, 31, 39, 39, 49, 49, 53, 53, 59, 59, 63, 63, 68, 68, 71, 71, 74, 74, 75, 75, 96, 96, 106, 106, 119, 119, 121, 121, 242, 242, 255, 255, 283, 283, 299, 299, 323, 323, 333, 333], "q = (1/2, 0, 0)": [17, 17, 19, 19, 24, 24, 28, 28, 29, 29, 37, 37, 44, 44, 46, 46, 55, 55, 55, 55, 61, 61, 66, 66, 66, 66, 75, 75, 82, 82, 87, 87, 101, 101, 123, 123, 237, 237, 246, 246, 283, 283, 297, 297, 322, 322, 338, 338]}, "dispersion_cm-1": {"(ζ, 0, 0)": {"ζ = 0": [0, 0, 0, 18, 20, 20, 24, 31, 31, 34, 37, 38, 45, 47, 50, 52, 53, 54, 55, 60, 61, 63, 66, 67, 68, 69, 71, 75, 77, 80, 85, 89, 102, 103, 122, 125, 233, 242, 243, 248, 277, 285, 297, 303, 319, 326, 329, 344], "ζ = 1/4*": [11, 11, 16, 20, 21, 21, 24, 29, 29, 31, 39, 39, 42, 47, 49, 50, 52, 54, 55, 60, 60, 62, 62, 66, 67, 69, 72, 76, 81, 81, 84, 89, 101, 102, 122, 124, 234, 239, 245, 247, 279, 285, 296, 301, 320, 325, 333, 342], "ζ = 1/2": [17, 17, 19, 19, 24, 24, 28, 28, 29, 29, 37, 37, 44, 44, 46, 46, 55, 55, 55, 55, 61, 61, 66, 66, 66, 66, 75, 75, 82, 82, 87, 87, 101, 101, 123, 123, 237, 237, 246, 246, 283, 283, 297, 297, 322, 322, 338, 338]}, "(0, ζ, 0)": {"ζ = 0": [0, 0, 0, 17, 18, 20, 24, 31, 31, 34, 37, 38, 45, 47, 48, 52, 53, 54, 55, 60, 61, 64, 67, 68, 68, 69, 71, 75, 77, 82, 85, 85, 100, 102, 122, 125, 233, 242, 243, 254, 277, 285, 297, 303, 318, 326, 329, 334], "ζ = 1/4*": [13, 17, 17, 18, 20, 24, 30, 35, 37, 39, 41, 42, 45, 45, 46, 53, 58, 60, 62, 63, 64, 66, 70, 71, 72, 73, 78, 81, 84, 91, 91, 92, 102, 106, 122, 123, 236, 244, 246, 257, 279, 288, 294, 302, 319, 326, 330, 334], "ζ = 1/2": [9, 16, 20, 21, 22, 26, 29, 33, 38, 40, 40, 40, 44, 44, 50, 55, 61, 61, 62, 65, 65, 70, 70, 72, 72, 73, 77, 77, 93, 97, 104, 110, 115, 121, 122, 122, 239, 246, 248, 260, 280, 286, 296, 301, 320, 326, 331, 336]}, "(0, 0, ζ)": {"ζ = 0": [0, 0, 0, 17, 18, 20, 24, 31, 31, 34, 37, 38, 45, 47, 48, 52, 54, 55, 56, 60, 61, 63, 66, 67, 68, 68, 71, 74, 77, 79, 85, 85, 100, 102, 122, 136, 233, 242, 243, 248, 277, 285, 297, 303, 318, 329, 334, 336], "ζ = 1/4*": [4, 10, 17, 18, 20, 22, 25, 30, 30, 31, 34, 38, 41, 44, 48, 51, 55, 57, 57, 59, 60, 62, 66, 67, 68, 69, 70, 73, 76, 80, 84, 87, 100, 102, 122, 136, 234, 242, 243, 248, 278, 285, 298, 302, 318, 329, 334, 336], "ζ = 1/2": [6, 13, 17, 19, 23, 24, 28, 28, 30, 34, 35, 37, 39, 46, 46, 47, 54, 55, 58, 59, 62, 64, 66, 67, 67, 68, 71, 73, 75, 81, 82, 89, 99, 102, 122, 136, 234, 241, 242, 248, 278, 285, 299, 302, 317, 329, 334, 336]}}, "density_of_states": {"bin_width_cm-1": 20, "percent_of_modes": [8, 16, 15, 21, 7, 5, 4, 0, 0, 0, 0, 2, 6, 1, 6, 2, 8, 0]}, "mean_frequency_cm-1": 117, "mean_frequency_by_element_cm-1": {"Ag": 64, "Hg": 68, "S": 264, "I": 70}, "debye_temperature_of_the_mean_frequency_K": 224, "widest_gap_cm-1": 97, "branch_groups": [{"branches": 36, "range_cm-1": [0, 136], "kinetic_energy_percent": {"I": 33, "Ag": 32, "Hg": 31}}, {"branches": 4, "range_cm-1": [233, 260], "kinetic_energy_percent": {"S": 91}}, {"branches": 2, "range_cm-1": [277, 288], "kinetic_energy_percent": {"S": 99}}, {"branches": 2, "range_cm-1": [294, 303], "kinetic_energy_percent": {"S": 99}}, {"branches": 4, "range_cm-1": [317, 344], "kinetic_energy_percent": {"S": 81, "Hg": 19}}], "zero_point_energy_meV_per_atom": 21.7, "vibrational_free_energy_meV_per_atom": {"50 K": 18, "100 K": 8, "200 K": -27, "298 K": -73, "600 K": -259, "1000 K": -564}, "vibrational_entropy_J_per_K_mol_atoms": {"50 K": 14.1, "100 K": 25.8, "200 K": 40.5, "298 K": 49.8, "600 K": 66.8, "1000 K": 79.5}, "isochoric_heat_capacity_J_per_K_mol_atoms": {"50 K": 14.6, "100 K": 19.2, "200 K": 22.8, "298 K": 23.9, "600 K": 24.7, "1000 K": 24.8}, "isochoric_specific_heat_at_298_K_J_per_g_K": 0.204, "mean_on_site_force_constant_N_per_m": {"Ag": 41, "Hg": 114, "S": 143, "I": 43}, "rms_displacement_along_one_axis_at_298_K_Å": null, "rms_displacement_along_one_axis_at_0_K_Å": null, "rms_displacement_by_axis_at_298_K_Å": null}, "ground_state": {"method": "r²SCAN+rVV10", "program": "dft", "energy_above_hull_meV_per_atom": 0, "magnetic_order": "none"}, "notes_on_the_results": {"notes": ["The mode of 6 cm⁻¹ at q = (0, 0, 1/2) is within the calculation's noise of zero, and so might be imaginary.", "The zone's boundary is listed only where a wave doubles the cell. The softest mode there has 41% of its kinetic energy on Hg, 29% on Ag and 23% on I, and moves the atoms mostly along b.", "A mode at Γ or on the zone's boundary is too soft, beside the calculation's noise, to be sure of its frequency or that it's real, so the displacements are unsettled and may be far off, and the sums at 50 to 200 K are less sure than the rest."]}, "run_times": {"this_property": ["r²SCAN+rVV10 single point (16 atoms, 64 k-points): 33 s on 4 vCPUs (AMD EPYC).", "r²SCAN+rVV10 single point, 71 runs: from 13 s (16 atoms, 64 k-points) to 66 s (32 atoms, 32 k-points) on 16 vCPUs (AMD EPYC), summing to 52 min.", "r²SCAN DFPT permittivity and Born charges with their ground state (16 atoms, 32 k-points, further k-points of its own for the field's response): 36 s on 16 vCPUs (AMD EPYC).", "phonopy, phonon spectrum and thermal properties from given force constants (16 atoms): 4 s on 4 vCPUs (Intel Xeon).", "phonopy, phonon density of states from given force constants (16 atoms): 2 s on 4 vCPUs (Intel Xeon).", "phonopy, phonon dispersion from given force constants (16 atoms): 2 s on 4 vCPUs (Intel Xeon).", "Together these used 14 vCPU-hours."]}}